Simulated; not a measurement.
{"formula": "BaZr2As2O", "space_group": "P4/mmm", "property": "orbital make-up of the electronic states", "method": {"name": "r²SCAN, with Löwdin's projections of the states", "program": "our DFT code", "known_error": "In our tests on 61 crystals, our DFT code and VASP agreed within 0.05 eV on a centre and 1 point on a share nine times in ten, but another choice of orbitals often changes a share by 10 to 60% of itself, and typically moves a centre by 0.1 eV, or by 0.3 for an early metal's d and 0.7 for a metal's p."}, "notes": ["Our DFT code projects the states on free atoms' orbitals, made orthogonal by Löwdin's method, and our own script averages over energy, so counts and shares are approximate.", "A shell's centre is the mean energy of the middle 80% of its filled states, over all its element's atoms, and its marks are the means around their 10% and 90% points. Its count includes its share of the bonds, so a formally empty shell has one too.", "What a shell has below the lowest energy that is counted, as in the 2s bands of N, O and F, is left out, so its count can be short.", "Energies are from the Fermi level, and states are counted down to −12 eV, or −17 for Ba 5p and As 4s. A shell may have gaps between its marks, so its centre is a mean and needn't be a level. Weight in a distant band can pull a mark far out, and the centre too.", "Densities of states are of both spins, and are converged to about 5%, except beside narrow peaks and in dips. Those at the Fermi level are averaged over about 0.1 eV, so beside a steep edge they take in its tail.", "The rest of the states lies in shells that aren't named, such as most elements' outer s, or in no orbital, as between the atoms. Most metals' empty p shells aren't projected on, so their neighbours' counts and shares take in part of that weight.", "The empty d shell of Ba is projected on for the shares, and not for the counts.", "The d shell of Ba is wide enough to take in part of the neighbours' states, so its weight at the Fermi level can be too high.", "These states are calculated without spin–orbit coupling, which would split Ba 5p."], "structure": {"cell": {"a": 4.304, "c": 7.486}, "sites": [["Ba", "1a", 0, 0, 0], ["Zr", "2e", 0, 0.5, 0.5], ["As", "2h", 0.5, 0.5, 0.25], ["O", "1b", 0, 0, 0.5]], "relaxed_in": "r²SCAN", "starting_structure": "a calculated one from the Alexandria database"}, "values": {"filled_shells": {"Ba 5p": {"electrons_per_atom": 6.0, "centre_eV": -14.6, "lower_mark_eV": -14.8, "upper_mark_eV": -14.3}, "Zr 4d": {"electrons_per_atom": 2.7, "centre_eV": -3.33, "lower_mark_eV": -8.3, "upper_mark_eV": -0.3}, "As 4s": {"electrons_per_atom": 1.7, "centre_eV": -11.02, "lower_mark_eV": -11.4, "upper_mark_eV": -8.8}, "As 4p": {"electrons_per_atom": 4.2, "centre_eV": -2.98, "lower_mark_eV": -4.2, "upper_mark_eV": -1.5}, "O 2p": {"electrons_per_atom": 4.9, "centre_eV": -6.58, "lower_mark_eV": -7.8, "upper_mark_eV": -5.3}}, "states_at_the_fermi_level_per_eV_per_atom": 0.41, "mean_states_per_eV_per_atom_in_ranges_from_the_fermi_level": {"−1.5 to 0 eV": 0.27, "−0.3 to 0 eV": 0.48, "0 to 0.3 eV": 0.38, "0 to 1.5 eV": 0.62}, "shares_at_the_fermi_level_percent": {"Zr 4d": 71, "As 4p": 13, "Ba 5d": 8, "O 2p": 2, "As 4s": 1, "the rest": 5}, "states_at_the_fermi_level_per_eV_per_atom_of_its_element": {"Ba 5d": 0.19, "Zr 4d": 0.86, "As 4s": 0.011, "As 4p": 0.15, "O 2p": 0.059}}, "ground_state": {"method": "r²SCAN", "program": "our DFT code", "energy_above_hull_meV_per_atom": 100, "magnetic_order": "none"}, "notes_on_the_results": {"notes": ["Within 1.5 eV of the Fermi level the density of states, per eV and atom and averaged over about 0.1 eV, is highest (0.96) at +1.20 eV. Within 1.5 eV of the Fermi level it is lowest (0.14) at −0.90 eV."]}, "run_times": {"this_property": ["Our DFT code, r²SCAN single point with density of states, 2 runs (6 atoms, 320 k-points, 2,025-point k-mesh for the density of states): 28 to 34 s each on 4 vCPUs.", "Of these, the runs added for the analysis of the shells (methods run: r²SCAN) used 2.3 vCPU-minutes.", "Of these, the runs added for the analysis of the Fermi level (methods run: r²SCAN) used 1.9 vCPU-minutes.", "A calculation may also rest on runs that weren't added for it."]}}